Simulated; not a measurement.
{"formula": "Mg2Ni3Sn", "space_group": "R-3m", "property": "Mössbauer parameters", "of": {"nucleus": "119Sn"}, "method": {"name": "r²SCAN", "program": "dft", "known_error": "In our tests its isomer shifts missed 27 measured ones by 0.12 mm/s on average, and its splittings were typically a quarter off, and too large for tin(II)."}, "notes": ["The parameters are for atoms at rest. Velocities are for the γ ray of 23.87 keV. The splitting has the sign of eQVzz, for the excited level's tabulated quadrupole moment Q of −132 mb (Stone, IAEA, INDC(NDS)-0833, 2021).", "The isomer shift is against CaSnO₃ or SnO₂, from the density at the nucleus by a straight line that is fitted to the measured shifts of 27 sites. How well it ranks similar crystals hasn't been tested.", "Spin–orbit coupling is left out, which can move the gradients at and beside Sn. In our tests it moved some heavy elements' by next to nothing, and Bi's in Bi₂Se₃ by over half."], "structure": {"cell": {"a": 5.086, "c": 12.048}, "sites": [["Mg", "6c", 0, 0, 0.3799], ["Ni", "9d", 0.5, 0, 0.5], ["Sn", "3a", 0, 0, 0]], "relaxed_in": "r²SCAN", "starting_structure": "a calculated one from the Alexandria database"}, "values": {"sites": {"Sn": {"isomer_shift_mm_per_s": 1.57, "quadrupole_splitting_mm_per_s": 1.37, "Vzz_1e21_V_per_m2": -16.5, "asymmetry": 0, "Vzz_axis": "along c"}}}, "ground_state": {"method": "r²SCAN", "program": "dft", "energy_above_hull_meV_per_atom": 33, "magnetic_order": "none"}, "notes_on_the_results": {"notes": ["By Löwdin's projections, Sn's valence shell holds 1.53 s and 3.63 p electrons, of which the p orbital along the axis of Vzz holds 1.19 electrons, and the two across it 1.22 each on average. These counts move charge from anions to cations, so they compare only between sites with like neighbours, and to about 0.03 electron. In our tests an imbalance of under 0.2 electron followed the gradient poorly. In a few test crystals an s electron was worth about +3.6 mm/s of shift, and a p electron −0.4.", "The remaining notes are on the crystal's structure and ground state.", "Another structure of this formula, one from OQMD in space group P6_3/mmc, lies 26 meV per atom below the crystal."]}, "run_times": {"this_property": ["r²SCAN single point with electric field gradients (6 atoms, 17×17×17 k-mesh): 18 s on 16 vCPUs (Intel Xeon).", "r²SCAN single point with electric field gradients (6 atoms, 13×13×13 k-mesh): 38 s on 4 vCPUs (Intel Xeon).", "r²SCAN single point (6 atoms, 1,024 k-points): 27 s on 4 vCPUs (Intel Xeon).", "Together these used 9.1 vCPU-minutes."]}}